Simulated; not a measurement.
{"formula": "Be2SiO4", "space_group": "R-3", "property": "the elastic constants, and the bulk, shear and Young's moduli, in HSE06+D3", "method": {"name": "small strains in HSE06, starting from the crystal as relaxed in HSE06+D3", "program": "dft", "run_in": "HSE06+D3", "as_run": ["The DFT code strained the relaxed crystal in HSE06+D3. Its stresses are corrected for a coarse k-mesh by runs of r²SCAN+rVV10."], "in_general": "The crystal is relaxed in HSE06, with D3 dispersion if its ground state is in HSE06+D3 or has layers, chains or molecules, and strained slightly along each independent direction, in its magnetic order. Each cell's atoms are relaxed on a coarse k-mesh, and r²SCAN's change of stress on a fine one corrects for that, except in magnetic, correlated or nearly gapless insulators. The moduli are Hill's means at 0 K. The DFT code relaxes the crystal and each strained cell's atoms, and gives the stresses. Our own scripts combine them and fit the constants."}, "notes": ["The DFT code strained the relaxed crystal in HSE06+D3. Its stresses are corrected for a coarse k-mesh by runs of r²SCAN+rVV10."], "values": {"bulk_modulus_in_HSE06+D3_in_GPa": 197, "shear_modulus_in_HSE06+D3_in_GPa": 105, "Young's_modulus_in_HSE06+D3_in_GPa": 267}, "structure": {"cell": {"a": 12.38, "c": 8.189}, "sites": [["Be", "18f", 0.0158, 0.21, 0.4156], ["Be", "18f", 0.0177, 0.2118, 0.0844], ["Si", "18f", 0.0162, 0.2116, 0.7499], ["O", "18f", 0.0003, 0.6675, 0.5834], ["O", "18f", 0.0869, 0.2088, 0.5842], ["O", "18f", 0.0877, 0.2091, 0.2498], ["O", "18f", 0.0882, 0.21, 0.9157]], "relaxed_in": "HSE06+D3", "starting_structure": "a measured one from the Crystallography Open Database"}, "notes_on_the_results": {"notes": ["Elastic constants in GPa (atoms relaxed under strains of about 1%, x along a and y in the plane of a and b): C₁₁ = 342, C₁₂ = 147, C₁₃ = 95.7, C₃₃ = 414, C₄₄ = 92.7, C₁₄ = 0.3, C₁₅ = 0.0.", "A polycrystal, by Hill's mean: bulk modulus 197 GPa, shear modulus 105 GPa, Young's modulus 267 GPa, Poisson's ratio 0.27.", "Held at HSE06+D3's lattice and not its own, and with its atoms relaxed, r²SCAN+rVV10 gives a bulk modulus of 205 GPa and a shear modulus of 104 GPa."]}, "run_times": {"this_calculation": ["r²SCAN+rVV10 relaxation in a fixed cell for the elastic constants, 5 runs (42 atoms, 4×4×4 k-mesh): from 19 s (5 steps) to 32 s (4 steps) on 16 vCPUs, summing to 2.1 min.", "HSE06+D3 relaxation in a fixed cell for the elastic constants, 4 runs (42 atoms, 2×2×2 k-mesh, 3 steps): 12 to 24 s each on 16 vCPUs, summing to 61 s.", "r²SCAN+rVV10 single point for the elastic constants, 4 runs (42 atoms, 2×2×2 k-mesh): 6 to 7 s each on 4 vCPUs (AMD EPYC), summing to 26 s.", "r²SCAN+rVV10 single point for the elastic constants, 4 runs (42 atoms, 4×4×4 k-mesh): 6 to 14 s each on 16 vCPUs, summing to 39 s.", "Together these used 62 vCPU-minutes."]}}